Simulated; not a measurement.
{"formula": "AgZn2F5", "space_group": "Cmcm", "property": "band gap", "method": {"name": "HSE06, without phonons or spin–orbit coupling, but for the values that name the coupling", "program": "dft", "known_error": "In our tests on 80 compounds of Cu or Ag, HSE06 missed the measured gap by 0.35 eV on average, and was usually too narrow."}, "notes": ["Coordinates of k are in the reciprocal axes of the conventional cell."], "values": {"band_gap_eV": 3.42, "gap_type": "direct", "valence_top_at": "Γ", "conduction_bottom_at": "Γ", "least_direct_gap_eV": 3.42, "band_gap_with_spin_orbit_eV": 3.37}, "structure": {"cell": {"a": 3.978, "b": 10.273, "c": 10.075}, "sites": [["Ag", "4c", 0, 0.0649, 0.25], ["Zn", "8f", 0, 0.3576, 0.061], ["F", "4c", 0, 0.3036, 0.25], ["F", "8f", 0, 0.1742, 0.5335], ["F", "8f", 0, 0.4533, 0.6162]], "relaxed_in": "r²SCAN", "starting_structure": "a calculated one from the Alexandria database"}, "ground_state": {"method": "r²SCAN", "program": "dft", "energy_above_hull_meV_per_atom": 34, "band_gap_eV": 1.88, "magnetic_order": "none"}, "notes_on_the_results": {"notes": ["The valence bands are as high at the zone-boundary point k = (0, 1, 0), to within 0.01 eV.", "The gap with spin–orbit coupling is HSE06's, less the 0.05 eV that the coupling takes from the gap in r²SCAN on this structure."]}, "run_times": {"this_property": ["HSE06 single point with band energies (16 atoms, 81 k-points, bands at 4 k-points): 42 s on 16 vCPUs (AMD EPYC).", "r²SCAN+SOC single point with band energies (16 atoms, 48 k-points, with a search for the band edges over many further k-points): 18 s on 16 vCPUs (AMD EPYC).", "Together these used 16 vCPU-minutes.", "Of these, the runs added for a study of the band edges with spin–orbit coupling (methods run: r²SCAN+SOC) used 4.8 vCPU-minutes.", "A calculation may also rest on runs that weren't added for it."]}}